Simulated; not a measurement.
{"formula": "Sr2CaTi3O9", "space_group": "Fmm2", "property": "band gap", "method": {"name": "HSE06, without phonons or spin–orbit coupling, but for the values that name the coupling", "program": "dft", "known_error": "In our tests on 25 oxides of early transition metals to which it gave 2 to 4 eV, HSE06 missed the measured gap, mostly an edge of absorption, by 0.4 eV on average, and was usually too wide."}, "notes": ["HSE06's band edges were sought on its k-mesh, at points where the ground state's bands lie at or near their edges, and where its own levels pointed to a narrower gap. So a place that symmetry doesn't fix is usually taken from those bands, and is only rough.", "Coordinates of k are in the reciprocal axes of the conventional cell."], "structure": {"cell": {"a": 7.729, "b": 23.17, "c": 7.829}, "sites": [["Sr", "4a", 0, 0, -0.0012], ["Sr", "4a", 0, 0, 0.5], ["Sr", "8c", 0, 0.1676, 0.0068], ["Ca", "8c", 0, 0.1663, 0.5092], ["Ti", "8b", 0.25, 0.25, 0.2598], ["Ti", "16e", 0.2492, 0.0844, 0.7555], ["O", "8b", 0.25, 0.25, 0.0036], ["O", "8c", 0, 0.073, 0.7412], ["O", "8c", 0, 0.0967, 0.2682], ["O", "8c", 0, 0.236, 0.264], ["O", "8d", 0.2187, 0, 0.2501], ["O", "16e", 0.2087, 0.1672, 0.7435], ["O", "16e", 0.2388, 0.0844, 1.0005]], "relaxed_in": "r²SCAN", "starting_structure": "a calculated one from the Alexandria database"}, "values": {"band_gap_eV": 3.58, "gap_type": "direct", "valence_top_at": "near k = (0, 0.33, 0)", "conduction_bottom_at": "near k = (0, 0.33, 0)", "least_direct_gap_eV": 3.58, "band_gap_with_spin_orbit_eV": 3.58}, "ground_state": {"method": "r²SCAN", "program": "dft", "energy_above_hull_meV_per_atom": 13, "band_gap_eV": 2.49, "magnetic_order": "none"}, "notes_on_the_results": {"notes": ["The valence bands are as high at the zone-boundary point k = (0, 1, 0), to within 0.01 eV.", "Spin–orbit coupling doesn't change the gap in r²SCAN on this structure, and so is taken not to change HSE06's."]}, "run_times": {"this_property": ["HSE06 single point with band energies (30 atoms, 25 k-points, bands at 7 k-points): 59 s on 16 vCPUs (AMD EPYC).", "r²SCAN+SOC single point with band energies (30 atoms, 25 k-points, with a search for the band edges over many further k-points): 88 s on 16 vCPUs (AMD EPYC).", "Together these used 39 vCPU-minutes.", "Of these, the runs added for a study of the band edges with spin–orbit coupling (methods run: r²SCAN+SOC) used 23 vCPU-minutes.", "A calculation may also rest on runs that weren't added for it."]}}